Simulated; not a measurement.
{"formula": "C8H22I4N2Pb", "space_group": "P2_1/c", "property": "orbital make-up of the electronic states", "method": {"name": "r²SCAN+rVV10, with Löwdin's projections of the states", "program": "our DFT code", "known_error": "In our tests on 61 crystals, our DFT code and VASP agreed within 0.05 eV on a centre and 1 point on a share nine times in ten, but another choice of orbitals often changes a share by 10 to 60% of itself, and typically moves a centre by 0.1 eV, or by 0.3 for an early metal's d and 0.7 for a metal's p."}, "notes": ["Our DFT code projects the states on free atoms' orbitals, made orthogonal by Löwdin's method, and our own script averages over energy, so counts and shares are approximate.", "A shell's centre is the mean energy of the middle 80% of its filled states, over all its element's atoms, and its marks are the means around their 10% and 90% points. Its count includes its share of the bonds, so a formally empty shell has one too.", "Energies are from the valence-band top, and states are counted down to −12 eV, or −17 for Pb 6s. A shell may have gaps between its marks, so its centre is a mean and needn't be a level. Weight in a distant band can pull a mark far out, and the centre too.", "The shares of the highest filled and the lowest empty state are means over any states that are degenerate with them. Those within 0.3 eV can differ, since a flatter band nearby can outweigh that state.", "The rest of the states lies in shells that aren't named, such as most elements' outer s, or in no orbital, as between the atoms.", "These states are calculated without spin–orbit coupling, which would split I 5p and Pb 6p.", "The remaining notes are on the crystal's structure and ground state.", "Without spin–orbit coupling, the gap in r²SCAN+rVV10 of a halide of Tl or Pb is typically about 10% too narrow.", "With spin–orbit coupling a gap in r²SCAN+rVV10 is usually too narrow, so it needn't be nearer the real one than the gap without."], "caution": "Some of these results are doubtful; see the notes after them.", "structure": {"cell": {"a": 13.538, "b": 8.207, "c": 9.015, "beta": 106.07}, "sites": [["N", "4e", 0.2051, 0.0134, 0.4968], ["H", "4e", 0.1465, 0.5349, 0.0355], ["H", "4e", 0.185, 0.4911, 0.878], ["H", "4e", 0.212, 0.1353, 0.5278], ["H", "4e", 0.2882, 0.7045, 0.0404], ["H", "4e", 0.2855, 0.5815, 0.2937], ["H", "4e", 0.3576, 0.5332, 0.0024], ["H", "4e", 0.3501, 0.0909, 0.7528], ["H", "4e", 0.4358, 0.7564, 0.2908], ["H", "4e", 0.4318, 0.6299, 0.5415], ["H", "4e", 0.4431, 0.1632, 0.9745], ["H", "4e", 0.502, 0.5861, 0.2492], ["Pb", "2a", 0, 0, 0], ["C", "4e", 0.3037, 0.5752, 0.0647], ["C", "4e", 0.3426, 0.541, 0.2361], ["C", "4e", 0.4452, 0.6245, 0.3087], ["C", "4e", 0.4875, 0.5896, 0.4812], ["I", "4e", 0.0458, 0.6808, 0.2102], ["I", "4e", 0.2421, 0.0702, 0.1247]], "relaxed_in": "r²SCAN+rVV10", "starting_structure": "a measured one from the Crystallography Open Database"}, "values": {"filled_shells": {"N 2p": {"electrons_per_atom": 3.8, "centre_eV": -8.63, "lower_mark_eV": -10.3, "upper_mark_eV": -5.8}, "H 1s": {"electrons_per_atom": 0.7, "centre_eV": -5.93, "lower_mark_eV": -10.4, "upper_mark_eV": -2.7}, "Pb 6s": {"electrons_per_atom": 2.0, "centre_eV": -6.91, "lower_mark_eV": -9.1, "upper_mark_eV": -1.4}, "Pb 6p": {"electrons_per_atom": 1.6, "centre_eV": -3.18, "lower_mark_eV": -10.9, "upper_mark_eV": -1.7}, "C 2p": {"electrons_per_atom": 3.1, "centre_eV": -5.08, "lower_mark_eV": -9.0, "upper_mark_eV": -2.7}, "I 5p": {"electrons_per_atom": 5.5, "centre_eV": -1.28, "lower_mark_eV": -2.5, "upper_mark_eV": -0.7}}, "shares_within_0.3_eV_of_the_valence_band_top_percent": {"I 5p": 78, "Pb 6s": 18, "Pb 6p": 2, "C 2p": 1, "H 1s": 1, "the rest": 1}, "shares_within_0.3_eV_of_the_conduction_band_bottom_percent": {"Pb 6p": 77, "I 5p": 10, "H 1s": 1, "the rest": 12}, "shares_of_the_highest_filled_state_percent": {"I 5p": 77, "Pb 6s": 21, "C 2p": 1, "the rest": 1}, "shares_of_the_lowest_empty_state_percent": {"Pb 6p": 80, "I 5p": 7, "H 1s": 1, "the rest": 12}}, "ground_state": {"method": "r²SCAN+rVV10", "program": "our DFT code", "energy_above_hull_meV_per_atom": 44, "magnetic_order": "none"}, "notes_on_the_results": {"notes": ["What a shell has below the lowest energy that is counted, as in the 2s bands of N, O and F, is left out, so its count can be short. That limit may run through a band here, so the marks and centres of N 2p, H 1s and Pb 6p may depend on it.", "The remaining notes are on the crystal's structure and ground state.", "The ground state's band edges weren't searched for again with spin–orbit coupling, so its gap with that may be too wide."]}, "run_times": {"this_property": ["Our DFT code, r²SCAN+rVV10 single point with density of states (74 atoms, 3×3×3 k-mesh, 245-point k-mesh for the density of states): 2.8 min on 16 vCPUs (AMD EPYC)."]}}